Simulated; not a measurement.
{"formula": "Ti6NbZn5", "space_group": "Cmmm", "property": "surface energy and work function", "of": {"face": "(0 2 1)", "terminations": ["Zn, with Ti at 0.33 Å and Zn at 0.73 Å beneath it as cut", "Ti, with Zn at 0.38 Å, Ti at 0.75 Å and Zn at 1.19 Å beneath it as cut"]}, "method": {"name": "r²SCAN on a slab", "program": "dft", "known_error": "In our r²SCAN tests on four faces of Fe and Ni, work functions were 0.25 to 1.0 eV too low, and Fe's mean surface energy matched measurement; other magnets' are untested."}, "notes": ["The slab was started in the crystal's magnetic order, and no other was tried at the face.", "The surface stress is rough: in our test on one face of a metal, it went from 0.8 to 1.9 N/m with the mesh and the thickness.", "The moments are sizes, for each element's outermost atoms, however deep those lie. Each is within a sphere whose radius is about 0.4 of its atom's shortest bond, so a change in that bond at the face changes the value by that alone.", "The cut breaks 31.6 Ti–Zn (2.73 to 2.77 Å), 17.0 Ti–Ti (3.11 to 3.17 Å), 9.7 Zn–Zn (3.14 to 3.17 Å), 2.4 Nb–Zn (3.14 Å) and 2.4 Ti–Nb (2.73 Å) bonds per nm², for the two new faces together.", "The slab's two sides differ, so its energy and stress are their means, and any pair of numbers is in the order of the terminations.", "The slab is bare and stoichiometric. A learned potential (PET-OMat) chose its cut and starting positions, from which r²SCAN relaxed it, with its middle held. A reconstruction may have been missed, and no other thickness was tried."], "caution": "The crystal's structure or ground state is in some doubt; see the notes after the results.", "structure": {"cell": {"a": 4.478, "b": 13.419, "c": 6.272}, "sites": [["Ti", "4k", 0, 0, 0.2522], ["Ti", "8n", 0, 0.3329, 0.2478], ["Nb", "2b", 0.5, 0, 0], ["Zn", "2c", 0.5, 0, 0.5], ["Zn", "4i", 0, 0.1616, 0], ["Zn", "4j", 0, 0.1675, 0.5]], "relaxed_in": "r²SCAN", "starting_structure": "a calculated one from the Alexandria database", "slab": {"atoms": 72, "thickness_A": 13.7, "surface_cell": {"a": 4.48, "b": 18.37, "gamma": 90.0}}}, "values": {"mean_surface_energy_J_per_m2": 1.97, "work_function_eV": [3.93, 3.52], "mean_tensile_surface_stress_averaged_over_directions_N_per_m": 0.4, "outer_atoms_move_out_from_slab_middle_A": [{"Zn": -0.18}, {"Ti": -0.23}], "moment_within_spheres_of_topmost_atoms_μB": [{"Ti": 0.98}, {"Ti": 1.11}], "their_moment_within_spheres_in_the_crystal_μB": [{"Ti": 0.18}, {"Ti": 0.35}]}, "ground_state": {"method": "r²SCAN", "program": "dft", "energy_above_hull_meV_per_atom": 34, "magnetic_order": "antiferromagnetic", "kind_of_order_is_decided_in_this_method": false}, "notes_on_the_results": {"notes": ["Another cut of this face gives 2.0 J/m², as the mean of its two sides.", "The remaining notes are on the crystal's structure and ground state.", "The magnetic order is undecided, since the lowest states are too close to rank with confidence. DFT often gives a metal weak moments that the real one lacks, so this one's may not be real."]}, "run_times": {"this_property": ["The learned potential PET-OMat, first guess at the structure, which DFT may not use (24 atoms): 9 s on 4 vCPUs (Intel Xeon).", "The learned potential PET-OMat, screening and relaxations of candidate slabs, 3 runs (at most 96 atoms): from 69 s (1 face) to 3.0 min (9 faces) on 16 vCPUs (AMD EPYC), summing to 5.3 min.", "r²SCAN relaxation in a fixed cell, 5 runs (spin-polarised, cell with vacuum): from 59 s (48 atoms, 27 k-points, 5 steps) to 9.6 min (72 atoms, 18 k-points, 5 steps) on 16 vCPUs (AMD EPYC), summing to 23 min.", "r²SCAN single point, 8 runs (spin-polarised): from 79 s (48 atoms, 65 k-points, cell with vacuum) to 10 min (72 atoms, 39 k-points, cell with vacuum) on 16 vCPUs, summing to 27 min.", "Together these used 15 vCPU-hours.", "These runs were for 5 cuts of its faces together."]}}